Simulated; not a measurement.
{"formula": "RbPO3", "space_group": "Cmcm", "property": "refractive index and optical absorption", "method": {"name": "r²SCAN by independent particles, moved to HSE06's gap, without excitons, local fields, phonons or spin–orbit coupling", "program": "dft", "known_error": "In our tests on 54 crystals with direct gaps over 1.2 eV, it missed the refractive index measured below the gap by 3% on average, while Abbe numbers were about a quarter too high, and absorption near the edge was often only half the measured."}, "notes": ["The onsets share the error of HSE06's gap. In our tests on 19 crystals other than halides to which it gave over 6 eV, HSE06 missed the measured gap, mostly an edge of absorption, by 0.65 eV on average, and was usually too narrow.", "The remaining notes are on the crystal's structure and ground state.", "The gap in r²SCAN is typically 20 to 30% too narrow, by our tests."], "values": {"refractive_index_at_long_wavelengths": 1.48, "electronic_permittivity": 2.2, "refractive_index_at_589_nm": 1.49, "refractive_index_at_589_nm_by_polarisation": {"along a": 1.5, "along b": 1.49, "along c": 1.48}, "birefringence_at_long_wavelengths": 0.026, "birefringence_at_589_nm": 0.027, "abbe_number": 79, "onset_of_direct_absorption_at_1_per_μm_eV": 7.1, "onset_above_band_gap_eV": 0.74, "onset_of_direct_absorption_at_10_per_μm_eV": 8.74, "direct_absorption_at_589_nm_per_μm": 0, "efficiency_of_an_ideal_solar_cell_0.5_μm_thick_by_direct_absorption_percent": 0.0}, "structure": {"cell": {"a": 5.969, "b": 12.996, "c": 4.83}, "sites": [["Rb", "4c", 0, 0.3459, 0.25], ["P", "4c", 0, 0.0792, 0.25], ["O", "4a", 0, 0, 0], ["O", "8g", 0.215, 0.1372, 0.25]], "relaxed_in": "r²SCAN", "starting_structure": "a calculated one from the Materials Project"}, "ground_state": {"method": "r²SCAN", "program": "dft", "energy_above_hull_meV_per_atom": 67, "magnetic_order": "none"}, "notes_on_the_results": {"notes": ["Every transition is moved up by 1.08 eV, which makes the least direct gap 6.36 eV, as in HSE06. That is also its band gap.", "The transition across r²SCAN's least direct gap, at Γ, is weak: its Kane energy 2|p|²/m is 0.19 eV, as a mean over polarisations (0.58 along a, 0.00 along b and 0.00 along c). The first transition at that point whose mean Kane energy is 1 eV or more lies 1.65 eV higher.", "Direct absorption that is under 1 per μm, but can still matter in a thick piece, begins at the least direct gap of 6.36 eV.", "Some polarisation reaches 1 per μm at 6.69 eV, and at 7.99 eV all of them do, a spread of 1.30 eV. By axis, it is first reached at 6.69 eV along a, 7.99 eV along b and 7.01 eV along c.", "Up to 13 eV, the mean ε₂, smoothed by 0.1 eV, has a peak of 2.7 at 11.1 eV.", "The remaining notes are on the crystal's structure and ground state.", "The crystal lies 67 meV per atom above another structure of this formula, a measured one (COD 2310557) in space group P2_1/c."]}, "run_times": {"this_property": ["HSE06 single point with band energies (10 atoms, 36 k-points, bands at 3 k-points): 9 s on 16 vCPUs (AMD EPYC).", "r²SCAN single point with independent-particle optics (10 atoms, 90 k-points, 70 bands, k·p interpolation between the k-points): 26 s on 4 vCPUs (AMD EPYC).", "r²SCAN single point with independent-particle optics (10 atoms, 90 k-points, 1 k-point for the optics, 23 empty bands): 9 s on 4 vCPUs (AMD EPYC).", "Together these used 4.7 vCPU-minutes."]}}